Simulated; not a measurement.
{"formula": "HfNi5P4", "space_group": "Immm", "property": "Bader charges", "method": {"name": "r²SCAN, with Bader's analysis of the density", "program": "our DFT code", "known_error": "In our tests on over 100 crystals, our DFT code's and VASP's mean charges of an element differed by 0.01 e in the median, and by about 0.3 e at most, in perchlorates, where our DFT code's match a calculation with all the electrons."}, "notes": ["Sites are numbered by element in the order of the structure's list, and are given only where an element's atoms differ by 0.05 e or more.", "A Bader charge is not an oxidation state: in a salt it's usually smaller, and in an alloy it also counts how the atoms share the space.", "Our own script averages the atoms' charges, and gives any maximum of the density on a bond between two like atoms of a non-metal or metalloid to those atoms.", "Electrons between the atoms, as in an electride, count as an atom's unless the density has a maximum there.", "The values leave out spin–orbit coupling."], "values": {"mean_charges_e": {"Hf": 1.83, "Ni": 0.13, "P": -0.62}, "charges_of_unlike_sites_e": {"Ni1": 0.2, "Ni2": 0.11, "P1": -0.7, "P2": -0.53}, "mean_basin_volumes_Å3": {"Hf": 12.7, "Ni": 11.6, "P": 15.8}}, "structure": {"cell": {"a": 3.592, "b": 6.38, "c": 11.706}, "sites": [["Hf", "2a", 0, 0, 0], ["Ni", "2d", 0.5, 0, 0.5], ["Ni", "8l", 0, 0.3069, 0.3209], ["P", "4h", 0, 0.1953, 0.5], ["P", "4i", 0, 0, 0.234]], "relaxed_in": "r²SCAN", "starting_structure": "a calculated one from the Alexandria database"}, "ground_state": {"method": "r²SCAN", "program": "our DFT code", "energy_above_hull_meV_per_atom": 75, "magnetic_order": "none"}, "run_times": {"this_property": ["Our DFT code, r²SCAN single point with Bader charges (10 atoms, 768 k-points): 71 s on 4 vCPUs (Intel Xeon)."]}}